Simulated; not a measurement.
{"formula": "CaCuRhO4", "space_group": "C2/c", "property": "orbital make-up of the electronic states", "method": {"name": "r²SCAN+U (U = 3 eV on Cu), with Löwdin's projections of the states", "program": "our DFT code", "known_error": "In our tests on eleven compounds of Cr to Ni, VASP's U, which acts on other orbitals than our DFT code's, gave the d states 1 to 9 points more of the valence edge, in one made the lowest empty state another band's, and moved the d states' centre up by up to 0.4 eV and the anion's p down by up to 0.6 in the five where those were compared, while another choice of orbitals often changes a share by 10 to 60% of itself."}, "notes": ["Our DFT code projects the states on free atoms' orbitals, made orthogonal by Löwdin's method, and our own script averages over energy, so counts and shares are approximate.", "A shell's centre is the mean energy of the middle 80% of its filled states, over all its element's atoms, and its marks are the means around their 10% and 90% points. Its count includes its share of the bonds, so a formally empty shell has one too.", "What a shell has below the lowest energy that is counted, as in the 2s bands of N, O and F, is left out, so its count can be short.", "Energies are from the Fermi level, and states are counted down to −12 eV. A shell may have gaps between its marks, so its centre is a mean and needn't be a level. Weight in a distant band can pull a mark far out, and the centre too.", "The U lowers the filled states of the shell that it acts on and raises the empty ones, so these figures depend on its size.", "Densities of states are of both spins, and are converged to about 5%, except beside narrow peaks and in dips. Those at the Fermi level are averaged over about 0.1 eV, so beside a steep edge they take in its tail.", "The rest of the states lies in shells that aren't named, such as most elements' outer s, or in no orbital, as between the atoms. Most metals' empty p shells aren't projected on, so their neighbours' counts and shares take in part of that weight.", "The empty d shell of Ca is projected on for the shares, and not for the counts.", "The d shell of Ca is wide enough to take in part of the neighbours' states, so its weight at the Fermi level can be too high.", "The remaining notes are on the crystal's structure and ground state.", "r²SCAN+U can choose the wrong magnetic order, or give one to a crystal that really has none.", "With a U, an order of the d orbitals can distort a crystal far more than it really does."], "caution": "The crystal's structure or ground state is in some doubt; see the notes after the results.", "values": {"filled_shells": {"Cu 3d": {"electrons_per_atom": 9.3, "centre_eV": -3.96, "lower_mark_eV": -6.0, "upper_mark_eV": -2.1}, "Rh 4d": {"electrons_per_atom": 7.0, "centre_eV": -3.24, "lower_mark_eV": -6.3, "upper_mark_eV": -0.5}, "O 2p": {"electrons_per_atom": 5.0, "centre_eV": -3.58, "lower_mark_eV": -6.1, "upper_mark_eV": -1.1}}, "states_at_the_fermi_level_per_eV_per_atom": 0.054, "mean_states_per_eV_per_atom_in_ranges_from_the_fermi_level": {"−1.5 to 0 eV": 0.59, "−0.3 to 0 eV": 0.2, "0 to 0.3 eV": 0.12, "0 to 1.5 eV": 0.15}, "shares_at_the_fermi_level_percent": {"Rh 4d": 55, "O 2p": 40, "Cu 3d": 1, "Ca 3d": 1, "the rest": 3}, "states_at_the_fermi_level_per_eV_per_atom_of_its_element": {"Ca 3d": 0.005, "Cu 3d": 0.005, "Rh 4d": 0.21, "O 2p": 0.038}}, "structure": {"cell": {"a": 6.841, "b": 9.986, "c": 5.707, "beta": 123.12}, "sites": [["Ca", "4e", 0, 0.3992, 0.25], ["Cu", "4a", 0, 0, 0], ["Rh", "4c", 0.25, 0.25, 0], ["O", "8f", 0.0682, 0.2513, 0.5829], ["O", "8f", 0.2346, 0.0475, 0.922]], "relaxed_in": "r²SCAN+U (U = 3 eV on Cu)", "starting_structure": "a calculated one from the Alexandria database"}, "ground_state": {"method": "r²SCAN+U", "program": "our DFT code", "energy_above_hull_meV_per_atom": 64, "magnetic_order": "ferromagnetic", "kind_of_order_is_decided_in_this_method": false}, "notes_on_the_results": {"notes": ["Within 1.5 eV of the Fermi level the density of states, per eV and atom and averaged over about 0.1 eV, is highest (0.88) at −0.50 eV. Unaveraged, it is under 0.002, as in a gap or a very light band, from about +0.72 to +1.28 eV.", "The remaining notes are on the crystal's structure and ground state.", "The crystal's relaxation began in space group Imma with 14 atoms in the primitive cell, and didn't keep that symmetry.", "The magnetic order is undecided, since the lowest states are too close to rank with confidence.", "The gap depends on the order: in r²SCAN+U and on the same k-points, another state, with opposed spins and no net moment, has a gap of 0.44 eV.", "The electrons with a U may settle in several states, and this is the lowest that a search found in this cell.", "The crystal comes out as a metal with its U, which suits insulators: a U favours moments, and an order of charges or orbitals that would open a gap can be missed.", "The ground state leaves out spin–orbit coupling, which is strong on Rh, and can change or remove the moments, and with them the order and any gap."]}, "run_times": {"this_property": ["Our DFT code, r²SCAN+U single point with density of states, 2 runs (28 atoms, 5×5×5 k-mesh, 10×10×10 k-mesh for the density of states, spin-polarised): 3.9 to 6.4 min each on 16 vCPUs (Intel Xeon).", "Of these, the runs added for the analysis of the shells (methods run: r²SCAN+U) used 1.7 vCPU-hours.", "A calculation may also rest on runs that weren't added for it."]}}